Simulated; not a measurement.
{"formula": "PbZrO3", "space_group": "Cm", "property": "electric field gradients and quadrupole couplings", "method": {"name": "r²SCAN", "program": "dft", "known_error": "In our tests on 74 crystals, 83 quadrupole couplings of various elements lay typically 10% from the measured ones, and within 25% four times in five, though small ones can be far off."}, "notes": ["The gradients are for atoms at rest. Vzz is the tensor's principal value of largest size. A coupling is the size of eQVzz/h, for the isotope's tabulated quadrupole moment Q (Stone, IAEA, INDC(NDS)-0833, 2021). A site's number counts its element's sites in the structure's order.", "Spin–orbit coupling is left out, which can move the gradients at and beside Pb. In our tests it moved some heavy elements' by next to nothing, and Bi's in Bi₂Se₃ by over half.", "We haven't compared a gradient at Pb1 and Pb2 with measurement, so the known error doesn't cover it.", "The remaining notes are on the crystal's structure and ground state.", "The gap in r²SCAN is typically 20 to 30% too narrow, by our tests.", "With spin–orbit coupling a gap in r²SCAN is usually too narrow, so it needn't be nearer the real one than the gap without."], "values": {"sites": {"Pb1": {"Vzz_1e21_V_per_m2": -25.6, "asymmetry": 0.16}, "Pb2": {"Vzz_1e21_V_per_m2": 19.6, "asymmetry": 0.69}, "Zr": {"Vzz_1e21_V_per_m2": 3.76, "asymmetry": 0.41, "isotope": "91Zr", "quadrupole_coupling_size_MHz": 16.0, "highest_NQR_line_MHz": 4.66}, "O1": {"Vzz_1e21_V_per_m2": 1.71, "asymmetry": 0.54, "Vzz_axis": "towards a neighbouring Pb", "isotope": "17O", "quadrupole_coupling_size_MHz": 1.06, "highest_NQR_line_MHz": 0.302}, "O2": {"Vzz_1e21_V_per_m2": 2.41, "asymmetry": 0.27, "Vzz_axis": "at 85° to its shortest bond (to Zr)", "isotope": "17O", "quadrupole_coupling_size_MHz": 1.49, "highest_NQR_line_MHz": 0.441}, "O3": {"Vzz_1e21_V_per_m2": 1.93, "asymmetry": 0.62, "Vzz_axis": "at 87° to its shortest bond (to Zr)", "isotope": "17O", "quadrupole_coupling_size_MHz": 1.2, "highest_NQR_line_MHz": 0.337}, "O4": {"Vzz_1e21_V_per_m2": 2.38, "asymmetry": 0.31, "Vzz_axis": "at 86° to its shortest bond (to Zr)", "isotope": "17O", "quadrupole_coupling_size_MHz": 1.47, "highest_NQR_line_MHz": 0.434}}}, "structure": {"cell": {"a": 8.39, "b": 8.267, "c": 4.203, "beta": 90.6}, "sites": [["Pb", "2a", 0, 0, 0], ["Pb", "2a", 0.4837, 0, 0.9485], ["Zr", "4b", 0.2133, 0.2505, 0.5209], ["O", "2a", 0.1613, 0, 0.5526], ["O", "2a", 0.7129, 0, 0.5795], ["O", "4b", 0.1873, 0.233, 0.0392], ["O", "4b", 0.4516, 0.2193, 0.5635]], "relaxed_in": "r²SCAN", "starting_structure": "a calculated one from the Materials Project"}, "ground_state": {"method": "r²SCAN", "program": "dft", "energy_above_hull_meV_per_atom": 38, "magnetic_order": "none"}, "notes_on_the_results": {"notes": ["By Löwdin's projections, O2's p orbital along the axis of Vzz holds 1.64 electrons, and the two across it 1.68 each on average; O3's p orbital along the axis of Vzz holds 1.65 electrons, and the two across it 1.68 each on average; O4's p orbital along the axis of Vzz holds 1.64 electrons, and the two across it 1.69 each on average. These counts move charge from anions to cations, so they compare only between sites with like neighbours, and to about 0.03 electron. In our tests an imbalance of under 0.2 electron followed the gradient poorly.", "The remaining notes are on the crystal's structure and ground state.", "The crystal's relaxation began in space group Pm with 20 atoms in the primitive cell, and ended within 0.03 Å of the higher symmetry of space group Cm."]}, "run_times": {"this_property": ["r²SCAN single point with electric field gradients (10 atoms, 250 k-points): 18 s on 4 vCPUs (AMD EPYC).", "r²SCAN single point (10 atoms, 250 k-points): 22 s on 4 vCPUs (AMD EPYC).", "Together these used 2.7 vCPU-minutes."]}}